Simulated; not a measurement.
{"formula": "TbCo3Ga2", "space_group": "P6/mmm", "property": "magnetic moments under pressure", "method": {"name": "r²SCAN, from cells of slightly less and more volume with the shape and atoms relaxed, at 0 K", "program": "our DFT code", "known_error": "In our tests of r²SCAN on three strongly magnetic metals, the net moment's fall with pressure was within 12% of the measured one in two of them, but three times too small in YFe₂, and in 29 crystals whose d ln m/d ln V was 1 or more, another meta-GGA found no magnetic order in half, and typically differed by a factor of two in the rest; none of those tests used our PAW files with 4f in the core."}, "notes": ["The remaining notes are on the crystal's structure and ground state.", "Tb is calculated as trivalent, with its 4f electrons held in the core, so their moment and levels are left out. Its PAW file is pslibrary's, regenerated with an added f projector that was set by agreement with VASP.", "r²SCAN puts the magnetic metals Cr, Fe and Co too low in energy beside many of their compounds, so one that has been made can seem unstable, most of all where that element is among its competing phases.", "r²SCAN can give a metal moments that are too large, or that the real one lacks, and can choose the wrong order."], "caution": "The crystal's structure or ground state is in some doubt; see the notes after the results.", "values": {"log_moment_slope_with_log_volume": 1.44, "hydrostatic_bulk_modulus_GPa": 132}, "structure": {"cell": {"a": 8.773, "c": 3.991}, "sites": [["Tb", "1a", 0, 0, 0], ["Tb", "2d", "1/3", "2/3", 0.5], ["Co", "3f", 0.5, 0, 0], ["Co", "6l", 0.1852, 0.3704, 0], ["Ga", "6k", 0.3074, 0, 0.5]], "relaxed_in": "r²SCAN", "starting_structure": "a calculated one from the Materials Project"}, "ground_state": {"method": "r²SCAN", "program": "our DFT code", "energy_above_hull_meV_per_atom": 72, "magnetic_order_without_4f_moments": "antiferromagnetic"}, "notes_on_the_results": {"notes": ["With 2% less and more volume (steps of 0.02 in ln V), and the shape and atoms relaxed, in the same magnetic order, the pressure changes by +2.76 and −2.51 GPa, which is a bulk modulus of 132 GPa. Each 1% of volume changes a by 0.32% and c by 0.36%.", "The integral of the spin density's size, which is 0.85 μB per atom, changes by −2.95% when squeezed and by +2.83% when stretched, so d ln m/d ln V is 1.44.", "The remaining notes are on the crystal's structure and ground state.", "Another structure of this formula, one from the Materials Project in space group P6/mmm too but with its atoms arranged differently, lies 19 meV per atom below the crystal."]}, "run_times": {"this_property": ["Our DFT code, r²SCAN relaxation in a fixed cell, 7 runs (36 atoms, 252 k-points, spin-polarised): from 93 s (1 step) to 4.2 min (4 steps) on 16 vCPUs, summing to 20 min."]}}